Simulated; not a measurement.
{"formula": "C30H38O6", "space_group": "P-1", "property": "relaxed structure and formation energy", "method": {"name": "r²SCAN+rVV10", "program": "dft", "known_error": "On molecular and organic crystals with hydrogen in our tests, none with a Hubbard U, it put 14 formation energies 0.1 eV per atom below their measured enthalpies, and made volumes 5% too small, on average. Its competing phases and elements may have used any of our builds. Put on one zero, their energies agreed within 0.13 meV per atom in nine of ten, but about one magnetic run in fifty ended in another state."}, "notes": ["The hull is built from a list of measured and predicted phases of these elements, in the same method. Most of those were relaxed by a learned potential and then loosely by DFT, which in a few left the potential's cell as it was.", "The formation energy leaves out zero-point energy, which matters with so much hydrogen.", "The cohesive energy is relative to free atoms, and not to free molecules.", "An organic compound can lie far above the hull and still keep, since its bonds change only over high barriers.", "The groups are judged by their atoms' distances, and leave out bonds to metals.", "A label such as C1 counts that element's sites, in the structure's order.", "The formation energy is relative to graphite, H₂ molecules and O₂ molecules.", "Our list of phases has no other structure of this formula, so none was compared.", "In a crystal of molecules, the gap in r²SCAN+rVV10 was typically 35 to 45% narrower than by G₀W₀ in our tests."], "structure": {"cell": {"a": 7.806, "b": 8.133, "c": 10.936, "alpha": 92.77, "beta": 112.13, "gamma": 94.59}, "sites": [["C", "2i", 0.0612, 0.0699, 0.4939], ["C", "2i", 0.0872, 0.2194, 0.5653], ["C", "2i", 0.1446, 0.5567, 0.7023], ["C", "2i", 0.1775, 0.7125, 0.7688], ["C", "2i", 0.2046, 0.3523, 0.5468], ["C", "2i", 0.2238, 0.5352, 0.1789], ["C", "2i", 0.2342, 0.5165, 0.6174], ["C", "2i", 0.2359, 0.2823, 0.037], ["C", "2i", 0.2535, 0.0362, 0.8951], ["C", "2i", 0.3032, 0.832, 0.7507], ["C", "2i", 0.295, 0.7164, 0.2253], ["C", "2i", 0.3084, 0.4625, 0.0864], ["C", "2i", 0.3229, 0.2149, 0.9442], ["C", "2i", 0.3573, 0.6389, 0.5986], ["C", "2i", 0.3919, 0.7941, 0.6642], ["H", "2i", 0.0147, 0.2331, 0.6311], ["H", "2i", 0.0447, 0.4669, 0.7161], ["H", "2i", 0.0719, 0.5224, 0.127], ["H", "2i", 0.0839, 0.2708, 0.9857], ["H", "2i", 0.1039, 0.7403, 0.8324], ["H", "2i", 0.103, 0.0206, 0.8377], ["H", "2i", 0.2188, 0.1555, 0.4167], ["H", "2i", 0.2358, 0.7672, 0.2932], ["H", "2i", 0.2532, 0.4623, 0.2649], ["H", "2i", 0.2654, 0.2074, 0.122], ["H", "2i", 0.2618, 0.7931, 0.1414], ["H", "2i", 0.2854, 0.9579, 0.9782], ["H", "2i", 0.2812, 0.5365, 0.001], ["H", "2i", 0.2936, 0.2889, 0.859], ["H", "2i", 0.427, 0.6098, 0.5327], ["H", "2i", 0.4462, 0.7319, 0.2768], ["H", "2i", 0.46, 0.4723, 0.1375], ["H", "2i", 0.4743, 0.2265, 0.9952], ["H", "2i", 0.486, 0.8899, 0.65], ["O", "2i", 0.1424, 0.0423, 0.4098], ["O", "2i", 0.2855, 0.3277, 0.4677], ["O", "2i", 0.3474, 0.9861, 0.8113]], "relaxed_in": "r²SCAN+rVV10", "before_relaxation": {"source": "a measured one from the Crystallography Open Database", "space_group": "P-1", "cell": {"a": 8.085, "b": 8.329, "c": 10.947, "alpha": 94.86, "beta": 111.29, "gamma": 96.12}, "sites": [["C", "2i", 0.0608, 0.0692, 0.494], ["C", "2i", 0.0858, 0.2194, 0.5625], ["C", "2i", 0.146, 0.5573, 0.7022], ["C", "2i", 0.177, 0.7125, 0.769], ["C", "2i", 0.2038, 0.3504, 0.5466], ["C", "2i", 0.2281, 0.543, 0.1814], ["C", "2i", 0.2328, 0.5163, 0.6178], ["C", "2i", 0.236, 0.2871, 0.0393], ["C", "2i", 0.2509, 0.038, 0.8974], ["C", "2i", 0.2982, 0.8314, 0.7514], ["C", "2i", 0.3001, 0.7225, 0.2282], ["C", "2i", 0.308, 0.4661, 0.0895], ["C", "2i", 0.3199, 0.2159, 0.947], ["C", "2i", 0.3531, 0.6379, 0.6005], ["C", "2i", 0.385, 0.7928, 0.666], ["H", "2i", 0.0252, 0.2378, 0.6211], ["H", "2i", 0.0631, 0.4764, 0.7142], ["H", "2i", 0.0962, 0.5303, 0.1352], ["H", "2i", 0.1043, 0.2746, 0.9919], ["H", "2i", 0.1164, 0.738, 0.8264], ["H", "2i", 0.1194, 0.0217, 0.8481], ["H", "2i", 0.2072, 0.1185, 0.4091], ["H", "2i", 0.2441, 0.7647, 0.2877], ["H", "2i", 0.2536, 0.4839, 0.2595], ["H", "2i", 0.2602, 0.2251, 0.1157], ["H", "2i", 0.272, 0.7826, 0.1518], ["H", "2i", 0.2773, 0.9737, 0.9726], ["H", "2i", 0.2846, 0.527, 0.0125], ["H", "2i", 0.2947, 0.2775, 0.8703], ["H", "2i", 0.4133, 0.6128, 0.5427], ["H", "2i", 0.4304, 0.736, 0.2755], ["H", "2i", 0.4398, 0.4777, 0.1365], ["H", "2i", 0.4517, 0.2297, 0.9943], ["H", "2i", 0.4667, 0.8742, 0.6531], ["O", "2i", 0.1408, 0.0348, 0.411], ["O", "2i", 0.2852, 0.3244, 0.4695], ["O", "2i", 0.3405, 0.9875, 0.8122]]}}, "values": {"formation_energy_eV_per_atom": -0.227, "energy_above_hull_meV_per_atom": 146, "cohesive_energy_eV_per_atom": 4.78, "band_gap_eV": 2.0, "gap_is_direct": false, "least_direct_gap_eV": 2.17, "density_g_per_cm3": 1.29, "volume_Å3_per_atom": 8.63, "magnetic_order": "none", "covalent_groups_of_non_metals_per_formula_unit": {"C30H38O6": 1}, "dimensions_of_bonding": 0, "is_polar": false, "nearest_neighbours_Å": {"H–O": 1.04, "C–H": 1.08, "C–O": 1.27, "C–C": 1.37}, "neighbours": {"C1, C5 and C10": "1 O at 1.27 to 1.34 Å and 2 C at 1.37 to 1.47 Å", "C2, C3, C4, C14 and C15": "1 H at 1.08 Å and 2 C at 1.37 to 1.43 Å (C–C–C 119 to 121°)", "C6, C8, C12 and C13": "2 H at 1.09 to 1.10 Å (106° apart) and 2 C at 1.51 to 1.52 Å (C–C–C 112 to 113°)", "C7": "3 C (2 at 1.40 and 1 at 1.47 Å)", "C9": "2 H at 1.10 Å (109° apart), 1 O at 1.44 Å and 1 C at 1.51 Å (O–C–C 107°)", "C11": "3 H at 1.09 Å and 1 C at 1.52 Å", "H1, H2, H3, H4, H5, H6, H8, H9, H10, H11, H12, H13, H14, H15, H16, H17, H18 and H19": "1 C at 1.08 to 1.10 Å", "H7": "1 O at 1.04 Å, facing 1 O at 1.46 Å (O–H···O 154°)", "O1": "1 H at 1.04 Å and 1 C at 1.32 Å", "O2": "1 C at 1.27 Å", "O3": "2 C at 1.34 and 1.44 Å (119° apart)"}, "lowest_mixture_of_other_formulas": [{"formula": "CH4", "space_group": "I-43m", "share_of_atoms": 0.439, "formation_energy_eV_per_atom": -0.258, "structure_is_from": "the Materials Project"}, {"formula": "C", "share_of_atoms": 0.318}, {"formula": "H2O", "space_group": "R-3", "share_of_atoms": 0.243, "formation_energy_eV_per_atom": -1.067, "structure_is_from": "the Materials Project"}], "energy_above_that_mixture_meV_per_atom": 146}, "measured": ["Measured at 150 K: a = 8.085 Å, b = 8.329 Å, c = 10.947 Å, α = 94.86°, β = 111.29° and γ = 96.12° (Chen et al., Journal of Materials Chemistry C, 2017; COD 7236775). The relaxed volume is 5.6% smaller. In the measured cell, the relaxed fractional coordinates put every atom but H within 0.07 Å of its measured place, and every H within 0.31 Å. A measured place of H is often rough, above all where it was found with X-rays, which hardly see H and put it too near the atom that it is bonded to."], "notes_on_the_results": {"notes": ["DFT reaches this structure both by itself and after a learned potential has taken the relaxation's first steps. No distortion of lower symmetry was looked for, except any that an order of spins or orbitals brings, so the crystal may be unstable against one.", "Its volume ends 6% smaller than in the measured structure from which it began. The calculation leaves out thermal and zero-point expansion.", "The strongest bonds, judged by their lengths, form separate C₃₀H₃₈O₆ groups, and the shortest contact between those is H–H at 2.23 Å. Between atoms other than H it is C–O at 3.13 Å.", "No moments survive from a start with parallel spins.", "The band gap is indirect, from the zone-boundary point k = (0, 0.5, 0) to Γ. The least direct gap lies at a point near k = (0.08, −0.06, 0.4). Here k is in the reciprocal axes of the conventional cell."]}, "run_times": {"relaxation_and_ground_state": ["The learned potential PET-MAD, first guess at the structure, which DFT may not use (74 atoms): 55 s on 4 vCPUs (AMD EPYC).", "r²SCAN+rVV10 single point, 2 runs (74 atoms, spin-polarised): 13 s (12 k-points) and 15 s (18 k-points) on 16 vCPUs (AMD EPYC).", "r²SCAN+rVV10 relaxation, 4 runs (74 atoms): from 13 s (18 k-points, 2 steps) to 31 s (12 k-points, 13 steps) on 16 vCPUs (AMD EPYC), summing to 89 s.", "r²SCAN+rVV10 single point with band energies, 3 runs (74 atoms, 18 k-points): from 13 s (bands at 15 k-points) to 31 s (bands at 73 k-points) on 16 vCPUs (AMD EPYC), summing to 62 s.", "Together these used 51 vCPU-minutes."]}}